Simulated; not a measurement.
{"formula": "Na2Cr2O7", "space_group": "P-1", "property": "refractive index and optical absorption", "method": {"name": "r²SCAN by independent particles, moved to HSE06's gap, without excitons, local fields, phonons or spin–orbit coupling", "program": "dft", "known_error": "In our tests on 54 crystals with direct gaps over 1.2 eV, it missed the refractive index measured below the gap by 3% on average, while Abbe numbers were about a quarter too high, and absorption near the edge was often only half the measured."}, "notes": ["The chromate ion also absorbs light below this gap, by an excitation within the ion, so the gap is no edge of absorption. The onsets and the Abbe number are then too high, and the index too low.", "The onsets share the error of HSE06's gap. We have no test on chromates, and in our tests on 35 oxides of other early transition metals with wide gaps, HSE06 lay 1.0 eV above the measured edge of absorption on average.", "Coordinates of k are in the reciprocal axes of the conventional cell.", "The remaining notes are on the crystal's structure and ground state.", "In a chromate or an alkali metal's vanadate, the gap in r²SCAN can be too wide, as four were by 15 to 23% in our tests."], "caution": "The crystal's structure or ground state is in some doubt; see the notes after the results.", "values": {"refractive_index_at_long_wavelengths": 1.96, "electronic_permittivity": 3.83, "refractive_index_at_589_nm": 2.03, "refractive_index_at_589_nm_by_polarisation": {"at 29° from c": 1.96, "at 17° from b": 2.06, "at 23° from a": 2.09}, "birefringence_at_long_wavelengths": 0.123, "birefringence_at_589_nm": 0.131, "abbe_number": 17, "onset_of_direct_absorption_at_1_per_μm_eV": 4.1, "onset_above_band_gap_eV": 0.08, "onset_of_direct_absorption_at_10_per_μm_eV": 4.21, "direct_absorption_at_589_nm_per_μm": 0, "efficiency_of_an_ideal_solar_cell_0.5_μm_thick_by_direct_absorption_percent": 0.0}, "structure": {"cell": {"a": 6.95, "b": 6.969, "c": 7.322, "alpha": 62.74, "beta": 85.12, "gamma": 82.86}, "sites": [["Na", "2i", 0.128, 0.2312, 0.3317], ["Na", "2i", 0.3404, 0.3855, 0.7456], ["Cr", "2i", 0.156, 0.7489, 0.2434], ["Cr", "2i", 0.3666, 0.8709, 0.8033], ["O", "2i", 0.0021, 0.3905, 0.7779], ["O", "2i", 0.0618, 0.8926, 0.3542], ["O", "2i", 0.2457, 0.7144, 0.7612], ["O", "2i", 0.3325, 0.5828, 0.3727], ["O", "2i", 0.2468, 0.9244, 0.0008], ["O", "2i", 0.3714, 0.1049, 0.6076], ["O", "2i", 0.4176, 0.2416, 0.1229]], "relaxed_in": "r²SCAN", "starting_structure": "a calculated one from the Materials Project"}, "ground_state": {"method": "r²SCAN", "program": "dft", "energy_above_hull_meV_per_atom": 0, "magnetic_order": "none"}, "notes_on_the_results": {"notes": ["Every transition is moved up by 1.20 eV, which makes the least direct gap 4.10 eV, as in HSE06. The band gap in HSE06 is 4.02 eV, and without phonons nothing is absorbed between the two.", "The transition across r²SCAN's least direct gap, at a point near k = (0.06, −0.14, 0.03), is weak: its Kane energy 2|p|²/m is 0.05 eV, as a mean over polarisations. The first transition at that point whose mean Kane energy is 1 eV or more lies 2.57 eV higher.", "The polarisations' onsets lie close together: their spread, from where one reaches 1 per μm to where all do, is 0.01 eV.", "Up to 11 eV, the mean ε₂, smoothed by 0.1 eV, has 5 peaks, of which the lowest in energy and the most prominent are 5.8 at 4.8 eV, 3.9 at 6.0 eV, 5.1 at 7.0 eV and 4.6 at 7.9 eV.", "The remaining notes are on the crystal's structure and ground state.", "The crystal's relaxation moved far from the starting structure."]}, "run_times": {"this_property": ["HSE06 single point with band energies (22 atoms, 36 k-points, bands at 10 k-points): 34 s on 16 vCPUs (AMD EPYC).", "r²SCAN single point with independent-particle optics (22 atoms, 4×4×4 k-mesh, 175 bands, k·p interpolation between the k-points): 35 s on 16 vCPUs (AMD EPYC).", "r²SCAN single point with independent-particle optics (22 atoms, 4×4×4 k-mesh, 1 k-point for the optics, 55 empty bands): 22 s on 16 vCPUs (AMD EPYC).", "Together these used 24 vCPU-minutes."]}}